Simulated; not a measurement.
{"formula": "Bi4Te5Se", "space_group": "C2/m", "property": "orbital make-up of the electronic states", "method": {"name": "r²SCAN+rVV10, with Löwdin's projections of the states", "program": "our DFT code", "known_error": "In our tests on 61 crystals, our DFT code and VASP agreed within 0.05 eV on a centre and 1 point on a share nine times in ten, but another choice of orbitals often changes a share by 10 to 60% of itself, and typically moves a centre by 0.1 eV, or by 0.3 for an early metal's d and 0.7 for a metal's p."}, "notes": ["Our DFT code projects the states on free atoms' orbitals, made orthogonal by Löwdin's method, and our own script averages over energy, so counts and shares are approximate.", "A shell's centre is the mean energy of the middle 80% of its filled states, over all its element's atoms, and its marks are the means around their 10% and 90% points. Its count includes its share of the bonds, so a formally empty shell has one too.", "Energies are from the Fermi level, and states are counted down to −17 eV. A shell may have gaps between its marks, so its centre is a mean and needn't be a level. Weight in a distant band can pull a mark far out, and the centre too.", "Densities of states are of both spins, and are converged to about 5%, except beside narrow peaks and in dips. Those at the Fermi level are averaged over about 0.1 eV, so beside a steep edge they take in its tail.", "The rest of the states lies in shells that aren't named, such as most elements' outer s, or in no orbital, as between the atoms.", "These states are calculated without spin–orbit coupling, which would split Bi 6p, Se 4p and Te 5p."], "caution": "The crystal's structure or ground state is in some doubt; see the notes after the results.", "structure": {"cell": {"a": 19.264, "b": 4.36, "c": 8.583, "beta": 103.84}, "sites": [["Bi", "4i", 0.1726, 0, 0.5785], ["Bi", "4i", 0.484, 0, 0.2442], ["Te", "2a", 0, 0, 0], ["Te", "4i", 0.3309, 0, 0.6853], ["Te", "4i", 0.3305, 0, 0.1561], ["Se", "2c", 0, 0, 0.5]], "relaxed_in": "r²SCAN+rVV10", "starting_structure": "a calculated one from the Alexandria database"}, "values": {"filled_shells": {"Bi 6s": {"electrons_per_atom": 1.9, "centre_eV": -10.85, "lower_mark_eV": -13.0, "upper_mark_eV": -4.9}, "Bi 6p": {"electrons_per_atom": 2.6, "centre_eV": null, "lower_mark_eV": null, "upper_mark_eV": -1.6}, "Te 5s": {"electrons_per_atom": 1.9, "centre_eV": -10.52, "lower_mark_eV": -12.4, "upper_mark_eV": -7.4}, "Te 5p": {"electrons_per_atom": 4.3, "centre_eV": -2.0, "lower_mark_eV": -4.7, "upper_mark_eV": -0.5}, "Se 4p": {"electrons_per_atom": 4.6, "centre_eV": -2.99, "lower_mark_eV": -5.5, "upper_mark_eV": -1.2}}, "states_at_the_fermi_level_per_eV_per_atom": 0.037, "mean_states_per_eV_per_atom_in_ranges_from_the_fermi_level": {"−1.5 to 0 eV": 0.78, "−0.3 to 0 eV": 0.35, "0 to 0.3 eV": null, "0 to 1.5 eV": 0.24}, "shares_at_the_fermi_level_percent": {"Te 5p": 80, "Bi 6s": 8, "Bi 6p": 7, "Se 4p": 2, "Te 5s": 1, "the rest": 2}, "states_at_the_fermi_level_per_eV_per_atom_of_its_element": {"Bi 6s": 0.007, "Bi 6p": 0.006, "Te 5s": 0.001, "Te 5p": 0.059, "Se 4p": 0.006}}, "ground_state": {"method": "r²SCAN+rVV10", "program": "our DFT code", "energy_above_hull_meV_per_atom": 99, "magnetic_order": "none"}, "notes_on_the_results": {"notes": ["Part of Bi 6p lies far down, among the s bands, which pull its lower mark down to −9.4 eV, and can pull its centre too, which comes out at −3.65 eV, so neither is given as a value.", "No value is given for the mean density of states from 0 to 0.3 eV, since the k-mesh may be too coarse for it.", "Within 1.5 eV of the Fermi level the density of states, per eV and atom and averaged over about 0.1 eV, is highest (1.01) at −0.50 eV.", "The remaining notes are on the crystal's structure and ground state.", "The ground state's bands, in r²SCAN+rVV10, touch or overlap only slightly, and that functional can close a real gap.", "Spin–orbit coupling takes the ground state's density of states at the Fermi level from 0.04 to 0.19 per eV per atom. The coupling's change in the states at the Fermi level is only rough, above all near a band's edge, since its tetrahedra aren't corrected for the bands' curvature. The states vary steeply with energy near the Fermi level, so their average can be far from the density at that level itself."]}, "run_times": {"this_property": ["Our DFT code, r²SCAN+rVV10 single point with density of states (10 atoms, 405 k-points, 2,048-point k-mesh for the density of states): 90 s on 16 vCPUs (AMD EPYC)."]}}